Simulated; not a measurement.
{"formula": "Bi(TeO3)F", "space_group": "Pca2_1", "property": "spin–orbit splittings at the band edges", "method": {"name": "r²SCAN with spin–orbit coupling", "program": "dft", "known_error": "In our tests on 11 semiconductors with no atom heavier than tellurium, r²SCAN's split-off energies were typically 5% under the measured ones (in Carrier and Wei, arXiv:cond-mat/0403409), while its gaps are usually too narrow, and its spin splittings have had only one test against measurement (Sakano et al., arXiv:1205.3005)."}, "notes": ["The bands, and so the gap, were made self-consistent with spin–orbit coupling, with no atom moved.", "Coordinates of k are in the reciprocal axes of the conventional cell.", "The remaining notes are on the crystal's structure and ground state.", "With spin–orbit coupling a gap in r²SCAN is usually too narrow, so it needn't be nearer the real one than the gap without."], "values": {"r²SCAN_gap_without_the_coupling_eV": 3.78, "r²SCAN_gap_with_the_coupling_eV": 3.29, "valence_top_at": "near k = (0.17, 0.5, 0)", "conduction_bottom_at": "near k = (0.38, 0.5, 0)", "valence_spin_splitting_meV": 13, "valence_spin_splitting_coefficient_α_eV_Å": "under 0.05", "conduction_spin_splitting_meV": 140, "conduction_spin_splitting_coefficient_α_eV_Å": 1.0}, "structure": {"cell": {"a": 6.718, "b": 7.147, "c": 7.597}, "sites": [["Bi", "4a", 0.1512, 0.1601, 0], ["Te", "4a", 0.1893, 0.6453, 0.1773], ["O", "4a", 0.0582, 0.2309, 0.7041], ["O", "4a", 0.0871, 0.4667, 0.0174], ["O", "4a", 0.2042, 0.8239, 0.5195], ["F", "4a", 0.0748, 0.1579, 0.3124]], "relaxed_in": "r²SCAN", "starting_structure": "a guess, made by putting other elements into another crystal's structure, and relaxing or resizing it with learned potentials"}, "ground_state": {"method": "r²SCAN", "program": "dft", "energy_above_hull_meV_per_atom": 0, "magnetic_order": "none"}, "notes_on_the_results": {"notes": ["Without the coupling, neither edge is a threefold level that lies clear of the other bands, so no split-off energy is given.", "Spins at the valence edge: the band's two branches lie 13 meV apart. The edge lies 0.156 Å⁻¹ from the zone-boundary point k = (0, 0.5, 0), where time reversal makes them meet, and 12 meV higher than the band there. Near that point they have no splitting that is linear in k, or one with a coefficient under 0.05 eV Å. The fit gives about 0.047, which is too small to be resolved here.", "Spins at the conduction edge: the band's two branches lie 140 meV apart. The edge lies 0.117 Å⁻¹ from the zone-boundary point k = (0.5, 0.5, 0), where time reversal makes them meet, and 50 meV lower than the band there. Near that point they part by 2αk, with a linear coefficient α of 1.00 eV Å along [1 0 0] and next to nothing across it. The two branches carry next to no spin.", "The remaining notes are on the crystal's structure and ground state.", "Without spin–orbit coupling, a wide gap in r²SCAN of an oxide of Bi is typically within about 10% of the measured edge of absorption."]}, "run_times": {"this_property": ["r²SCAN+SOC single point with band energies (24 atoms, 36 k-points, with a search for the band edges over many further k-points): 1.9 min on 16 vCPUs (AMD EPYC)."]}}